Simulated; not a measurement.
{"formula": "Mg3Au2Zn3", "space_group": "Cmcm", "property": "Mössbauer parameters", "of": {"nucleus": "197Au"}, "method": {"name": "r²SCAN", "program": "dft", "known_error": "Those of linear gold(I) were 11 to 38% too small, and those of square-planar gold(III) up to 1.9 mm/s off, most of all where the measured one is near zero."}, "notes": ["Spin–orbit coupling is left out, which can move the gradients at and beside Au. In our tests it moved some heavy elements' by next to nothing, and Bi's in Bi₂Se₃ by over half.", "Where the asymmetry is near 1, the signs and Vzz's axis say little.", "The line was fitted to shifts from −1.47 to +2.45 mm/s, so one outside that range may be further off."], "structure": {"cell": {"a": 3.181, "b": 10.209, "c": 17.127}, "sites": [["Mg", "4c", 0, 0.1491, 0.25], ["Mg", "8f", 0, 0.4653, 0.1183], ["Au", "8f", 0, 0.2612, 0.6227], ["Zn", "4c", 0, 0.8809, 0.25], ["Zn", "8f", 0, 0.1314, 0.014]], "relaxed_in": "r²SCAN", "starting_structure": "a calculated one from the Alexandria database"}, "values": {"sites": {"Au": {"isomer_shift_mm_per_s": null, "quadrupole_splitting_mm_per_s": 1.85, "Vzz_1e21_V_per_m2": 15.1, "asymmetry": 0.99}}}, "ground_state": {"method": "r²SCAN", "program": "dft", "energy_above_hull_meV_per_atom": 62, "magnetic_order": "none"}, "notes_on_the_results": {"notes": ["The parameters are for atoms at rest. Velocities are for the γ ray of 77.3 keV. The splitting has the sign of eQVzz, for the ground level's tabulated quadrupole moment Q of +547 mb (Stone, IAEA, INDC(NDS)-0833, 2021).", "At Au the isomer shift comes out as +4.30 mm/s.", "At Au the asymmetry is so near 1 that the quadrupole splitting and Vzz have no sign.", "By Löwdin's projections in the DFT code, Au's d orbitals hold 9.81 electrons, and dxy + dx²−y² − (dxz + dyz)/2 − dz² is +0.02, with z along the axis of Vzz. These counts move charge from anions to cations, so they compare only between sites with like neighbours, and to about 0.03 electron. A positive imbalance makes Vzz more positive, but uneven p orbitals, which aren't counted, often outweigh it.", "The isomer shift is against a source in Pt, from the density at the nucleus by a straight line that is fitted to the measured shifts of 12 sites. It misses those by nearly a fifth of their range, so the shift isn't given as a value."]}, "run_times": {"this_property": ["r²SCAN single point with electric field gradients (16 atoms, 640 k-points): 2.3 min on 4 vCPUs (Intel Xeon).", "r²SCAN single point with electric field gradients on a coarser k-mesh as a check (16 atoms, 441 k-points): 28 s on 4 vCPUs (AMD EPYC).", "r²SCAN single point (16 atoms, 300 k-points): 23 s on 16 vCPUs (AMD EPYC).", "Together these used 17 vCPU-minutes."]}}